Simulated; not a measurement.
{"material": "Hf0.5Zr0.5O2 with Sm on 6.25% of the cation sites and compensating vacancies on 1.56% of the O sites, stress-free", "series": ["Hf0.5Zr0.5O2 with 2 X on cation sites and 1 anion vacancy, in a cell of 32 formula units, stress-free: the element X changes", "Fluorite oxides with 2 Sm on cation sites and 1 anion vacancy, in a cell of 32 formula units, stress-free: the host changes", "Hf0.5Zr0.5O2 with 2n Sm on cation sites and n anion vacancies, in a cell of 32 formula units, stress-free: the number n changes"], "method": "Plane-wave PAW DFT in our DFT code, with static nuclei, in a neutral periodic cell of 32 formula units, Hf15Zr15Sm2O63. Structures were searched with the learned potential PET-MAD, which also proposed the steps, and relaxed on r²SCAN+rVV10's forces at the k-point (¼, ¼, ¼). Values in r²SCAN, PBEsol and LDA are each relaxed again in that functional, on its own lattice, and HSE06's are single points on the r²SCAN+rVV10 structures. Energies, gaps and charges are taken on four k-points that include Γ, after a search for lower electronic states, which also tries spin in the main method, and in the others if the gap is narrow. A gap is between the last filled and the first empty level there, a defect's included. The smooth cutoff is centred at 570 eV, or 510 eV in HSE06. The cell's edges are free and its angles held. The polar phase's long axis is a, its polar and spacer layers alternate along b, and its polar axis is c. Space groups are those of the pure oxides. The starting state was tested for a plateau by relaxing its atoms further, towards 0.001 eV/Å, and then its cell if they moved, and any fall of over 0.5 meV per formula unit was kept. The reversed states and any minimum on a route weren't tested so. The cations are in one fixed quasi-random arrangement. The 4f shell of Sm is held in the core. Coordinations are Hoppe's effective ones, with their weighted bond lengths. The dopants' and vacancies' sites aren't searched again in the reversed state, so it can differ in energy. Uniform reversal is a climbing elastic band on which the rows of anions along c are held in step, as is the ions' net shift along a and b. The atoms are otherwise free. A barrier is its top over the starting state. That top wasn't tested for a second unstable direction, so a lower way may lie beside it. The polarisation is half the charge that a reversal moves along c, by Berry phases. Those phases, and the images' and the reversed state's energies, are at (¼, ¼, ¼). The steepest slope is the field along c at which the band's own path would run downhill throughout. Nothing is relaxed in a field, so it only estimates the intrinsic coercive field. Real films switch by nuclei and moving walls, at lower fields. The free path holds no atoms, and its barrier depends on the cell's size. It was searched with PET-MAD, on which its way between the saddles rests. The other methods have only the saddle that is highest in the main one.", "known_errors": ["The checks against measurements give mean differences, for r²SCAN+rVV10 unless another method is named. Our marks were set beforehand. A value's is in brackets, and changes between compositions or stresses have to be within 50% of their size, with 80% going the right way.", "The polarisation by the tetragonal route, against spontaneous ones inferred from Y-doped HfO2 films: 12% off on 3 values (mark 20%). This met our marks.", "That polarisation, against √3 times the remanent one of (111) HfO2 films with Ce, Y or Zr: 2.1 times as large on 5 values (mark 20%); the changes are 46% off; 2 of 2 go the right way. This missed our marks. A remanent value counts only the part of a film that is polar and switches.", "The steepest slope of a uniform reversal's energy against its polarisation, on the route where it's least, against the coercive fields along c of (111) HfO2 films with Ce, Y or Zr: 7.7 times as large on 5 values (mark 50%). This missed our marks. Films switch by nuclei and moving walls.", "Barriers have no measured values. Other dopants weren't checked, nor the effects of vacancies or strain.", "VASP's r²SCAN+rVV10 differs by 4% on 22 barriers (of 74 meV per formula unit on average).", "In undoped crystals, on 24 barriers (of 106 meV per formula unit on average), the differences from the RPA are 5% for r²SCAN+rVV10, 7% for r²SCAN, 5% for PBEsol, 9% for LDA and 12% for HSE06.", "The free path is searched twice, the second time harder, and the lower sound one is kept. ", "Our DFT code warns that the Berry phases' mesh is coarse, but 2×2×4 k-points changed 15 polarisations by 0.3% at most.", "Another quasi-random arrangement of the dopants changed 48 uniform barriers by 11% on average, and 37 meV per formula unit at most."], "starting_state": {"r²SCAN+rVV10": {"a_b_c_A": [5.273, 5.06, 5.097], "volume_per_cation_site_A3": 34.0, "by_element": {"Sm": {"coordination": 6.4, "bond_A": 2.32, "bader_charge_e": 2.19}, "Hf": {"coordination": 6.7, "bond_A": 2.132, "bader_charge_e": 2.73}, "Zr": {"coordination": 6.6, "bond_A": 2.141, "bader_charge_e": 2.68}, "O": {"coordination": 3.4, "bond_A": 2.141, "bader_charge_e": -1.36}}, "mean_anion_shifts_from_fluorite_A": {"tetragonal_along_a": 0.348, "polar_along_c": 0.275, "antipolar_along_c": 0.272}}, "gap_eV": {"r²SCAN+rVV10": 3.79, "HSE06": 4.87}}, "uniform_reversal": {"by the tetragonal structure": {"motion": "The threefold oxygens go back through their fluorite sites, and the same layers end polar.", "barrier_meV_per_formula_unit": {"r²SCAN+rVV10": 53.1, "r²SCAN": 52.0, "PBEsol": 49.3, "HSE06": 50.1}, "polarisation_uC_per_cm2": {"r²SCAN+rVV10": 48.4, "r²SCAN": 46.6, "PBEsol": 48.9, "LDA": 50.8}, "steepest_slope_as_a_field_there_and_back_MV_per_cm": {"r²SCAN+rVV10": [11.5, 7.5], "r²SCAN": [11.9, 7.5], "PBEsol": [10.7, 7.4]}, "reversed_state's_energy_meV_per_formula_unit": {"r²SCAN+rVV10": 27.2, "r²SCAN": 26.4, "PBEsol": 23.9, "LDA": 23.9}, "no_field": "In LDA the band takes another way, or is too irregular for one.", "r²SCAN+rVV10": {"tetragonal_minimum": "a distorted one, in which only 61% of the Hf and Zr that could have eight bonds keep them", "anions'_mean_travel_against_the_cations_A": 0.533, "effective_charge_of_an_anion_over_that_travel_e": -1.96, "images": {"charge_switched_uC_per_cm2": [0.0, 5.6, 11.0, 18.4, 26.5, 36.0, 44.9, 52.0, 61.1, 71.2, 81.2, 89.5, 96.8], "energy_meV_per_formula_unit": [0.0, 7.6, 20.8, 33.8, 38.9, 33.0, 26.9, 35.0, 47.0, 53.0, 46.4, 33.5, 27.2], "largest_force_left_eV_per_A": 0.08}}, "top": {"r²SCAN+rVV10": {"a_b_c_A": [5.232, 5.1, 5.103], "volume_per_cation_site_A3": 34.04, "by_element": {"Sm": {"coordination": 6.9, "bond_A": 2.326, "bader_charge_e": 2.2}, "Hf": {"coordination": 6.3, "bond_A": 2.123, "bader_charge_e": 2.73}, "Zr": {"coordination": 6.4, "bond_A": 2.142, "bader_charge_e": 2.69}, "O": {"coordination": 3.2, "bond_A": 2.141, "bader_charge_e": -1.36}}, "mean_anion_shifts_from_fluorite_A": {"tetragonal_along_a": 0.287, "polar_along_c": -0.111, "antipolar_along_c": -0.09}}, "gap_eV": {"r²SCAN+rVV10": 4.08, "HSE06": 5.18}}}, "with the layers changing roles": {"motion": "The spacer layers turn polar as the polar ones turn into spacers. Halfway is the Pbcn structure, or the tetragonal one where the antipolar shift vanishes.", "barrier_meV_per_formula_unit": {"r²SCAN+rVV10": 49.3, "r²SCAN": 48.3, "PBEsol": 46.3, "LDA": 42.7, "HSE06": 46.4}, "polarisation_uC_per_cm2": {"r²SCAN+rVV10": 48.0, "r²SCAN": 45.7, "PBEsol": 48.3, "LDA": 50.5}, "steepest_slope_as_a_field_there_and_back_MV_per_cm": {"r²SCAN+rVV10": [10.7, 7.4], "r²SCAN": [10.8, 7.3], "PBEsol": [10.4, 7.0], "LDA": [9.8, 6.7]}, "reversed_state's_energy_meV_per_formula_unit": {"r²SCAN+rVV10": 21.1, "r²SCAN": 19.6, "PBEsol": 20.0, "LDA": 21.6}, "antipolar_shift_near_halfway_A": {"r²SCAN+rVV10": 0.02, "r²SCAN": 0.02, "PBEsol": 0.02, "LDA": 0.01}, "r²SCAN+rVV10": {"anions'_mean_travel_against_the_cations_A": 0.529, "effective_charge_of_an_anion_over_that_travel_e": -1.96, "images": {"charge_switched_uC_per_cm2": [0.0, 4.9, 10.1, 15.9, 22.5, 28.4, 32.7, 45.2, 57.8, 67.0, 73.4, 79.6, 85.5, 90.8, 96.0], "energy_meV_per_formula_unit": [0.0, 3.4, 13.2, 26.1, 37.6, 43.6, 44.5, 41.4, 45.7, 49.3, 47.1, 41.0, 32.3, 24.5, 21.1], "largest_force_left_eV_per_A": 0.06}}, "top": {"r²SCAN+rVV10": {"a_b_c_A": [5.232, 5.098, 5.1], "volume_per_cation_site_A3": 34.01, "by_element": {"Sm": {"coordination": 7.0, "bond_A": 2.328, "bader_charge_e": 2.2}, "Hf": {"coordination": 6.3, "bond_A": 2.125, "bader_charge_e": 2.73}, "Zr": {"coordination": 6.4, "bond_A": 2.141, "bader_charge_e": 2.69}, "O": {"coordination": 3.2, "bond_A": 2.141, "bader_charge_e": -1.36}}, "mean_anion_shifts_from_fluorite_A": {"tetragonal_along_a": 0.283, "polar_along_c": -0.086, "antipolar_along_c": 0.092}}, "gap_eV": {"r²SCAN+rVV10": 4.03, "HSE06": 5.13}}}, "across the cation planes": {"motion": "The threefold oxygens go on through a plane of cations, by the Pbcm structure. That moves charge the opposite way to the other two routes.", "barrier_meV_per_formula_unit": {"r²SCAN+rVV10": 139.9, "r²SCAN": 151.0, "PBEsol": 141.9, "LDA": 139.5, "HSE06": 169.0}, "polarisation_uC_per_cm2": {"r²SCAN+rVV10": 65.8, "r²SCAN": 67.3, "PBEsol": 66.0, "LDA": 65.9}, "steepest_slope_as_a_field_there_and_back_MV_per_cm": {"r²SCAN+rVV10": [16.9, 16.0], "r²SCAN": [16.8], "PBEsol": [17.3, 16.5], "LDA": [16.9]}, "reversed_state's_energy_meV_per_formula_unit": {"r²SCAN+rVV10": 4.4, "r²SCAN": 4.6, "PBEsol": 4.0, "LDA": 3.7}, "r²SCAN+rVV10": {"anions'_mean_travel_against_the_cations_A": 0.7, "effective_charge_of_an_anion_over_that_travel_e": -2.03, "images": {"charge_switched_uC_per_cm2": [0.0, 7.7, 17.8, 30.8, 47.4, 66.1, 84.0, 100.0, 113.6, 124.2, 131.7], "energy_meV_per_formula_unit": [0.0, 9.3, 43.5, 83.7, 123.0, 139.9, 125.1, 86.5, 41.1, 12.3, 4.4], "largest_force_left_eV_per_A": 0.05}}, "top": {"r²SCAN+rVV10": {"a_b_c_A": [5.301, 5.005, 5.019], "volume_per_cation_site_A3": 33.29, "by_element": {"Sm": {"coordination": 6.6, "bond_A": 2.347, "bader_charge_e": 2.19}, "Hf": {"coordination": 6.2, "bond_A": 2.113, "bader_charge_e": 2.71}, "Zr": {"coordination": 6.1, "bond_A": 2.127, "bader_charge_e": 2.67}, "O": {"coordination": 3.1, "bond_A": 2.115, "bader_charge_e": -1.35}}, "mean_anion_shifts_from_fluorite_A": {"tetragonal_along_a": 0.355, "polar_along_c": 0.618, "antipolar_along_c": 0.618}}, "gap_eV": {"r²SCAN+rVV10": 3.9, "HSE06": 4.92}}}}, "easiest_uniform_route": {"r²SCAN+rVV10": "with the layers changing roles", "r²SCAN": "with the layers changing roles", "PBEsol": "with the layers changing roles", "HSE06": "with the layers changing roles"}, "lowest_free_path_found": {"search": "PET-MAD relaxed 14 paths, towards 3 reversed states. The one that was kept, by its r²SCAN+rVV10 top, began as the route with the layers changing roles, taken as a moving front. It has 2 high summits in PET-MAD, of which r²SCAN+rVV10 refined 1.", "barrier_meV_per_formula_unit": {"r²SCAN+rVV10": 41.1, "r²SCAN": 40.5, "PBEsol": 38.7, "LDA": 35.4, "HSE06": 38.9}, "r²SCAN+rVV10": {"barrier_eV_per_cell": 1.32, "barrier_over_the_lowest_uniform_one": 0.83, "rows_of_oxygen_at_the_top": {"under a fifth of the way": 2, "on their way": 8, "over four fifths of the way": 6}}, "top": {"r²SCAN+rVV10": {"a_b_c_A": [5.229, 5.099, 5.104], "volume_per_cation_site_A3": 34.02, "by_element": {"Sm": {"coordination": 7.0, "bond_A": 2.341, "bader_charge_e": 2.2}, "Hf": {"coordination": 6.3, "bond_A": 2.122, "bader_charge_e": 2.73}, "Zr": {"coordination": 6.5, "bond_A": 2.143, "bader_charge_e": 2.69}, "O": {"coordination": 3.2, "bond_A": 2.14, "bader_charge_e": -1.36}}, "mean_anion_shifts_from_fluorite_A": {"tetragonal_along_a": 0.287, "polar_along_c": -0.089, "antipolar_along_c": 0.103}}, "gap_eV": {"r²SCAN+rVV10": 4.18, "HSE06": 5.28}}}, "changes": {"from": "Hf0.5Zr0.5O2, stress-free", "the barrier to uniform reversal by the tetragonal structure, in meV per formula unit": {"r²SCAN+rVV10": -9.1, "r²SCAN": -9.1, "PBEsol": -9.9, "HSE06": -9.3, "methods_agree_on_the_sign": "yes among these, but there is no value in LDA"}, "the barrier to uniform reversal with the layers changing roles, in meV per formula unit": "Not compared, as the two cases' bands pass by different structures halfway.", "the barrier to uniform reversal across the cation planes, in meV per formula unit": {"r²SCAN+rVV10": -8.3, "r²SCAN": -10.8, "PBEsol": -10.5, "LDA": -8.8, "HSE06": -12.5, "methods_agree_on_the_sign": "yes"}, "the barrier on the lowest free path found, in meV per formula unit": {"methods_agree_on_the_sign": "yes", "note": "The two paths lead to different reversed states, by different routes, which the methods can rank differently."}, "the polarisation that reverses by the tetragonal structure, in μC/cm²": {"r²SCAN+rVV10": -5.4, "r²SCAN": -5.4, "PBEsol": -5.6, "LDA": -5.9, "methods_agree_on_the_sign": "yes"}, "the polarisation that reverses across the cation planes, in μC/cm²": {"r²SCAN+rVV10": -1.5, "r²SCAN": -1.2, "PBEsol": -1.0, "LDA": -0.8, "methods_agree_on_the_sign": "yes"}}, "r²SCAN+rVV10_structure_at_the_top_with_the_layers_changing_roles": {"cell_A": [[10.463, 0.0, 0.0], [0.0, 10.196, 0.0], [0.0, 0.0, 10.2]], "fractional_positions": {"Sm": "0.9986 0.9939 0.0252; 0.2442 0.5021 0.2722", "Hf": "0.0061 0.9967 0.5250; 0.9981 0.2559 0.7733; 0.0119 0.4904 0.5238; 0.9872 0.7509 0.2757; 0.2632 0.2551 0.5259; 0.2611 0.7555 0.5267; 0.5025 0.2469 0.2797; 0.4938 0.2615 0.7823; 0.5079 0.5210 0.0111; 0.5083 0.4974 0.5255; 0.4958 0.7584 0.2780; 0.7475 0.9926 0.7740; 0.7564 0.2467 0.0138; 0.7596 0.2525 0.5266; 0.7564 0.7506 0.0156", "Zr": "0.9914 0.2506 0.2774; 0.0013 0.5023 0.0196; 0.9969 0.7489 0.7667; 0.2394 0.9961 0.2834; 0.2453 0.9952 0.7724; 0.2366 0.2344 0.0071; 0.2451 0.5024 0.7766; 0.2552 0.7600 0.0309; 0.5009 0.0127 0.0264; 0.5109 0.9998 0.5288; 0.4921 0.7615 0.7768; 0.7430 0.0039 0.2712; 0.7344 0.5015 0.2704; 0.7490 0.4973 0.7696; 0.7575 0.7526 0.5206", "O": "0.1549 0.1156 0.1406; 0.0854 0.1082 0.3793; 0.1687 0.1118 0.6256; 0.1099 0.1282 0.8810; 0.0983 0.3627 0.1417; 0.1405 0.3588 0.4080; 0.1092 0.3699 0.6521; 0.1444 0.3743 0.8954; 0.1520 0.6121 0.1095; 0.0844 0.6146 0.3827; 0.1636 0.6157 0.6288; 0.0906 0.6098 0.8697; 0.1109 0.8562 0.1589; 0.1473 0.8690 0.4066; 0.1051 0.8716 0.6489; 0.1484 0.8650 0.8921; 0.3987 0.1727 0.1247; 0.3429 0.1406 0.3810; 0.4202 0.1431 0.6340; 0.3525 0.1318 0.8791; 0.4014 0.3808 0.3938; 0.3584 0.3861 0.6487; 0.3910 0.3833 0.9125; 0.4031 0.6390 0.1341; 0.3466 0.6537 0.3859; 0.4150 0.6381 0.6339; 0.3511 0.6359 0.8862; 0.3529 0.8966 0.1473; 0.3993 0.8906 0.3993; 0.3584 0.8833 0.6500; 0.3955 0.8858 0.9010; 0.6436 0.1369 0.1414; 0.5946 0.1105 0.3853; 0.6703 0.1080 0.6299; 0.6021 0.1318 0.8875; 0.5571 0.3962 0.1553; 0.6498 0.3627 0.3932; 0.6059 0.3629 0.6448; 0.6430 0.3823 0.8991; 0.6514 0.6291 0.1317; 0.5861 0.6128 0.3810; 0.6640 0.6058 0.6246; 0.6058 0.6335 0.8803; 0.5941 0.8882 0.1516; 0.6475 0.8661 0.3948; 0.6082 0.8660 0.6492; 0.6418 0.8839 0.9039; 0.8867 0.1414 0.1435; 0.8410 0.1342 0.3901; 0.9186 0.1398 0.6327; 0.8494 0.1264 0.8825; 0.8322 0.3862 0.1414; 0.8955 0.3841 0.3991; 0.8598 0.3799 0.6501; 0.8954 0.3683 0.9000; 0.9054 0.6389 0.1289; 0.8332 0.6408 0.3726; 0.9107 0.6340 0.6256; 0.8482 0.6199 0.8877; 0.8428 0.8745 0.1519; 0.8982 0.8817 0.3989; 0.8558 0.8842 0.6437; 0.8845 0.8629 0.8878"}}, "notes_on_the_results": {"doubts": ["In LDA the band by the tetragonal structure settled on another way than in r²SCAN+rVV10, so its top (57.6 meV per formula unit) isn't counted as this route's barrier."]}, "run_times": ["tighter r²SCAN+rVV10 relaxations of the phases in our DFT code, 12 runs (95 atoms): 56 to 237 s each on 8 vCPUs (AMD EPYC, Intel Xeon).", "one route's r²SCAN+rVV10 relaxations and elastic bands in our DFT code, with starts and steps from PET-MAD, 4 runs (95 atoms): 849 to 2,711 s each on 8 vCPUs (AMD EPYC).", "a search for paths with PET-MAD, and its r²SCAN+rVV10 saddles in our DFT code, 2 runs (95 atoms): 1,839 to 1,921 s each on 16 vCPUs (AMD EPYC).", "r²SCAN+rVV10 single points in our DFT code, with a search for lower electronic states and Bader charges (95 atoms): 895 s on 16 vCPUs (AMD EPYC).", "the phases, bands and saddle relaxed again in r²SCAN, in our DFT code, with steps from PET-MAD (95 atoms): 2,852 s on 8 vCPUs (AMD EPYC).", "tighter r²SCAN relaxations of the phases in our DFT code (95 atoms): 474 s on 8 vCPUs (Intel Xeon).", "r²SCAN single points in our DFT code, with a search for lower electronic states (95 atoms): 528 s on 16 vCPUs (AMD EPYC).", "the phases, bands and saddle relaxed again in PBEsol, in our DFT code, with steps from PET-MAD (95 atoms): 1,332 s on 8 vCPUs (AMD EPYC).", "tighter PBEsol relaxations of the phases in our DFT code (95 atoms): 318 s on 8 vCPUs (Intel Xeon).", "PBEsol single points in our DFT code, with a search for lower electronic states (95 atoms): 283 s on 16 vCPUs (AMD EPYC).", "the phases, bands and saddle relaxed again in LDA, in our DFT code, with steps from PET-MAD (95 atoms): 1,819 s on 8 vCPUs (AMD EPYC).", "tighter LDA relaxations of the phases in our DFT code (95 atoms): 330 s on 8 vCPUs (Intel Xeon).", "LDA single points in our DFT code, with a search for lower electronic states (95 atoms): 262 s on 16 vCPUs (AMD EPYC).", "HSE06 single points in our DFT code, with a search for lower electronic states (95 atoms): 67 s on one H200.", "r²SCAN+rVV10 single points in our DFT code, with a search for lower electronic states and Berry phases (95 atoms): 1,265 s on 16 vCPUs (AMD EPYC).", "r²SCAN single points in our DFT code, with a search for lower electronic states and Berry phases (95 atoms): 1,447 s on 16 vCPUs (AMD EPYC).", "PBEsol single points in our DFT code, with a search for lower electronic states and Berry phases (95 atoms): 702 s on 16 vCPUs (AMD EPYC).", "LDA single points in our DFT code, with a search for lower electronic states and Berry phases (95 atoms): 805 s on 16 vCPUs (AMD EPYC).", "r²SCAN+rVV10 single points in our DFT code, with a search for lower electronic states, 2 runs (95 atoms): 133 to 155 s each on 16 vCPUs (AMD EPYC)."]}